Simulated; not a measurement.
{"formula": "U4Tc7Si6", "space_group": "Im-3m", "property": "optical response and colour of a metal", "method": {"name": "r²SCAN", "program": "dft", "known_error": "In our tests on 21 metals, its reflectance near 633 nm missed the measured one by 4 percentage points in the median, but by 19 to 28 in copper, TiN and AuAl₂, and in an earlier test by 38 in VN."}, "notes": ["The spectrum is that of independent particles, without local fields or spin–orbit coupling. The free electrons' damping isn't calculated, but taken as 0.1 eV. The transitions between bands are smeared by 0.1 eV, and their lifetimes, which would smooth peaks and dips, are left out.", "A reflectance is a flat surface's at normal incidence, and the colour is that of its mirror reflection in daylight. They and ε are means over polarisations. The film is free-standing and has that mean ε, and the sunlight is AM1.5G. The sphere is far smaller than the wavelength, and a value for a range is a mean over photon energy.", "These are the figures of the magnetic order that is given, and can change much with that order. The plasma energy and colour can be far off if the moments are false. Correlation, which makes the electrons of a narrow f band heavier, is left out, so the real plasma energies are probably lower. r²SCAN misplaces the f levels of uranium, so the transitions from or to them are unreliable.", "The lowest plasmon is taken as the first energy at which ε₁ rises through zero with an ε₂ under 2, or under 5 if that zero is sharp. The strongest peak of energy loss can lie far higher. Over 8 eV ε₁ often grazes zero, so the plasmon can be many eV wide, and another zero could have counted. Its energy hasn't been tested against measurement.", "The remaining notes are on the crystal's structure and ground state.", "A partly filled 5f shell has several states in r²SCAN, and a calculation can end in one that is up to 0.1 eV per atom above the lowest, with another gap and another ranking of the magnetic orders. In our tests, r²SCAN's volumes for metals with moments on uranium ran from 4% too small to 7% too large.", "DFT can miss strong correlation in the 5f bands of uranium, so the real states at the Fermi level may be quite different.", "r²SCAN can give a metal moments that are too large, or that the real one lacks, and can choose the wrong order."], "caution": "The crystal's structure or ground state is in some doubt; see the notes after the results.", "structure": {"cell": {"a": 8.198}, "sites": [["U", "8c", 0.25, 0.25, 0.25], ["Tc", "2a", 0, 0, 0], ["Tc", "12d", 0.25, 0, 0.5], ["Si", "12e", 0.3123, 0, 0]], "relaxed_in": "r²SCAN", "starting_structure": "a calculated one from the Materials Project"}, "values": {"unscreened_plasma_energy_of_free_electrons_eV": 2.32, "lowest_plasmon_eV": 18.65, "interband_onset_eV": null, "reflectance_percent": {"450 nm": 56, "550 nm": 59, "633 nm": 58, "650 nm": 58}, "permittivity_at_633_nm": {"ε1": 10, "ε2": 33}, "interband_ε2": {"0.5 eV": 26, "0.75 eV": 33, "1 eV": 46, "1.25 eV": 50, "1.5 eV": 39, "2 eV": 34, "3 eV": 22, "5 eV": 11}, "colour_CIELAB": {"L*": 81, "a*": -1, "b*": 3, "C*": 3}, "sunlight_absorbed_by_an_opaque_piece_percent": 41, "daylight_through_a_10_nm_film_percent": 13, "absorption_of_a_small_sphere_in_water_um2_per_um3": {"400 to 700 nm": 9.3, "700 to 1350 nm": 2.9}, "mean_interband_ε2_from_800_to_2500_nm": 40}, "ground_state": {"method": "r²SCAN", "program": "dft", "energy_above_hull_meV_per_atom": 0, "magnetic_order": "ferromagnetic"}, "notes_on_the_results": {"notes": ["The mean ε₁ first rises through zero at 0.35 eV, but with an ε₂ of 56 that is too damped to count as a plasmon. The lowest zero that is sharp, or has little loss, is the plasmon at 18.65 eV.", "Up to 8 eV, the mean ε₂ of the transitions between bands has a local peak of 51 at 1.2 eV. It is already over 1 at 0.3 eV, the lowest energy that is looked at, so no onset is given. A clear window, in which it stays under 1 just above the plasmon, is looked for only where the plasmon lies under 5 eV.", "The absorption of a small sphere of it in water has no strong, clear peak between 0.5 and 5 eV, but rises to 43 μm² per μm³ by 5 eV. The sphere's plasmon needs ε₁ near −3.5 and a small ε₂.", "The remaining notes are on the crystal's structure and ground state.", "The ground state's moments on uranium are the spins alone, without the orbital moments that spin–orbit coupling brings. The real moments on uranium, and their order, may be quite different, and in many such metals they vanish.", "Spin–orbit coupling takes the ground state's density of states at the Fermi level from 0.49 to 0.72 per eV per atom. So large a change may come from a sharp peak, and is then unreliable.", "Spin–orbit coupling takes the ground state's largest spin moment from 0.98 to 0.58 μB."]}, "run_times": {"this_property": ["r²SCAN single point with independent-particle optics (17 atoms, 8×8×8 k-mesh, 166 empty bands, spin-polarised): 22 min on 16 vCPUs (AMD EPYC)."]}}